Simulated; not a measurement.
{"formula": "MnAuZn", "space_group": "P-62m", "property": "Mössbauer parameters", "of": {"nucleus": "197Au"}, "method": {"name": "r²SCAN", "program": "dft", "known_error": "Those of linear gold(I) were 11 to 38% too small, and those of square-planar gold(III) up to 1.9 mm/s off, most of all where the measured one is near zero. These runs use the DFT code's usual PAW data, as the ground state did."}, "notes": ["The hyperfine field rests on the calculated magnetic order, leaves out its orbital and dipolar parts, which can be as large, and isn't given as a value. It has hardly been tested at this nucleus, and may be several times off.", "Spin–orbit coupling is left out, which can move the gradients at and beside Au. In our tests it moved some heavy elements' by next to nothing, and Bi's in Bi₂Se₃ by over half.", "The gradients are those of the magnetic state, whose order, uneven filling of the orbitals or slight distortion can give a site a gradient or an asymmetry that the structure's symmetry forbids.", "The line was fitted to shifts from −1.47 to +2.45 mm/s, so one outside that range may be further off.", "The remaining notes are on the crystal's structure and ground state.", "r²SCAN can give a metal moments that are too large, or that the real one lacks, and can choose the wrong order.", "r²SCAN's large moments on Mn made several metals' volumes over 5% too large in our tests."], "values": {"sites": {"Au1": {"isomer_shift_mm_per_s": null, "quadrupole_splitting_mm_per_s": 1.67, "Vzz_1e21_V_per_m2": 15.8, "asymmetry": 0, "Vzz_axis": "along c", "contact_hyperfine_field_T": null}, "Au2": {"isomer_shift_mm_per_s": null, "quadrupole_splitting_mm_per_s": 2.33, "Vzz_1e21_V_per_m2": 22.0, "asymmetry": 0, "Vzz_axis": "along c", "contact_hyperfine_field_T": null}}}, "structure": {"cell": {"a": 7.394, "c": 3.024}, "sites": [["Mn", "3f", 0.3744, 0, 0], ["Au", "1a", 0, 0, 0], ["Au", "2d", "1/3", "2/3", 0.5], ["Zn", "3g", 0.7047, 0, 0.5]], "relaxed_in": "r²SCAN", "starting_structure": "a calculated one from the Alexandria database"}, "ground_state": {"method": "r²SCAN", "program": "dft", "energy_above_hull_meV_per_atom": 22, "magnetic_order": "ferromagnetic"}, "notes_on_the_results": {"notes": ["The parameters are for atoms at rest. Velocities are for the γ ray of 77.3 keV. The splitting has the sign of eQVzz, for the ground level's tabulated quadrupole moment Q of +547 mb (Stone, IAEA, INDC(NDS)-0833, 2021). A site's number counts its element's sites in the structure's order.", "At Au1 the isomer shift comes out as +3.82 mm/s.", "At Au1 the calculation gives a contact hyperfine field of −45.5 T, counted as positive along the crystal's net spin moment.", "At Au2 the isomer shift comes out as +3.76 mm/s.", "At Au2 the calculation gives a contact hyperfine field of −200.7 T, counted as positive along the crystal's net spin moment.", "By Löwdin's projections in the DFT code, Au1's d orbitals hold 9.74 electrons, and dxy + dx²−y² − (dxz + dyz)/2 − dz² is −0.04, with z along the axis of Vzz; Au2's d orbitals hold 9.71 electrons, and dxy + dx²−y² − (dxz + dyz)/2 − dz² is −0.04, with z along the axis of Vzz. These counts move charge from anions to cations, so they compare only between sites with like neighbours, and to about 0.03 electron. A positive imbalance makes Vzz more positive, but uneven p orbitals, which aren't counted, often outweigh it.", "The isomer shift is against a source in Pt, from the density at the nucleus by a straight line that is fitted to the measured shifts of 12 sites. It misses those by nearly a fifth of their range, so the shift isn't given as a value."]}, "run_times": {"this_property": ["r²SCAN single point with electric field gradients, 3 runs (9 atoms, 3,267 k-points, spin-polarised): 44 to 75 s each on 16 vCPUs (Intel Xeon), summing to 2.9 min.", "r²SCAN search for the lowest filling of the orbitals with electric field gradients (9 atoms, 3,267 k-points, spin-polarised): 2.3 min on 16 vCPUs (Intel Xeon).", "r²SCAN single point with electric field gradients on a coarser k-mesh as a check (9 atoms, 1,701 k-points, spin-polarised): 98 s on 4 vCPUs (Intel Xeon).", "r²SCAN single point (9 atoms, 784 k-points, spin-polarised): 3.9 min on 4 vCPUs (Intel Xeon).", "Together these used 1.7 vCPU-hours."]}}